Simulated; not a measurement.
{"formula": "NaInW2O8", "space_group": "P2/c", "property": "Seebeck coefficient against doping and temperature", "of": {"carriers": "holes"}, "method": {"name": "Boltzmann equation at a constant relaxation time, on HSE06's bands with spin–orbit coupling, as our own script fitted them to its levels and r²SCAN's", "program": "The DFT code and BoltzTraP2 26.3.1", "known_error": "In our only tests with gaps over 1 eV in r²SCAN, on three oxides and TiCoSb, whose gaps reach 2.2 eV, it fell short of all 14 measured coefficients, typically by a third. Our checks add no k-points between the lines that a note describes, so a value can occasionally be off by several times what they show, above all where many bands cross near an edge, as in a supercell."}, "notes": ["Each mass is that of one parabolic band with as many holes and the same conductivity or Seebeck coefficient.", "The values without an axis are for grains of all orientations side by side. In so low a symmetry the axes are the conductivity's principal ones, which are found anew at each doping and temperature.", "While one sign of carrier conducts, the coefficient depends on how the relaxation time changes with energy, and not on its length. The second set of values has scattering in proportion to the density of states, which in doped crystals missed measurements by more, nearly always falling short, and sometimes had the wrong sign.", "Doping only moves the Fermi level in the static crystal's bands, which is crude at 10²¹ per cm³. Phonon drag and polarons are left out, and whether the crystal can be so doped or so heated isn't calculated.", "The remaining notes are on the crystal's structure and ground state.", "In a wide-gap oxide of Ti, V, Nb, Ta, Mo or W, the gap in r²SCAN is typically 0 to 15% below the measured edge of absorption, by our tests."], "caution": "Some of these results are doubtful; see the notes after them.", "structure": {"cell": {"a": 10.077, "b": 5.835, "c": 5.037, "beta": 90.96}, "sites": [["Na", "2e", 0, 0.1829, 0.25], ["In", "2f", 0.5, 0.1859, 0.25], ["W", "4g", 0.2545, 0.3213, 0.7529], ["O", "4g", 0.1405, 0.1298, 0.621], ["O", "4g", 0.1652, 0.4063, 0.059], ["O", "4g", 0.3663, 0.3949, 0.4506], ["O", "4g", 0.3823, 0.1237, 0.8959]], "relaxed_in": "r²SCAN", "starting_structure": "a measured one from the Crystallography Open Database"}, "values": {"net_doping_per_cm3": [1e+18, 1e+19, 1e+20, 1e+21], "seebeck_coefficient_microvolt_per_K": {"300 K": [712, 514, 316, 125], "600 K": [781, 583, 384, 189], "900 K": [830, 632, 434, 238]}, "seebeck_coefficient_with_scattering_by_density_of_states_microvolt_per_K": {"300 K": [673, 475, 278, 88], "600 K": [741, 542, 344, 147], "900 K": [788, 589, 391, 195]}, "seebeck_coefficient_by_axis_microvolt_per_K": {"best conducting": {"300 K": [716, 518, 320, 126], "600 K": [775, 577, 379, 181], "900 K": [818, 620, 421, 225]}, "second": {"300 K": [696, 498, 300, 106], "600 K": [790, 592, 394, 208], "900 K": [865, 666, 469, 279]}, "third": {"300 K": [709, 511, 318, 172], "600 K": [816, 618, 421, 229], "900 K": [853, 654, 456, 258]}}, "conductivity_over_relaxation_time_1e18_per_ohm_m_s": {"300 K": [0.0076, 0.076, 0.75, 6.6], "600 K": [0.0049, 0.049, 0.48, 4.3], "900 K": [0.0034, 0.034, 0.34, 3.1]}, "conductivity_over_relaxation_time_by_axis_1e18_per_ohm_m_s": {"best conducting": {"300 K": [0.017, 0.17, 1.7, 15], "600 K": [0.011, 0.11, 1.1, 9.7], "900 K": [0.0074, 0.074, 0.73, 6.7]}, "second": {"300 K": [0.0043, 0.043, 0.42, 3.3], "600 K": [0.0026, 0.026, 0.26, 2.2], "900 K": [0.002, 0.02, 0.2, 1.9]}, "third": {"300 K": [0.0014, 0.014, 0.13, 1.1], "600 K": [0.0011, 0.011, 0.11, 1.0], "900 K": [0.00085, 0.0085, 0.085, 0.82]}}, "fermi_level_below_the_valence_band_top_eV": {"300 K": [-0.16, -0.1, -0.04, 0.04], "600 K": [-0.37, -0.25, -0.13, 0.0], "900 K": [-0.61, -0.43, -0.25, -0.07]}, "conductivity_mass_in_electron_masses": {"300 K": [3.7, 3.7, 3.8, 4.3], "600 K": [5.7, 5.7, 5.8, 6.5], "900 K": [8.2, 8.3, 8.3, 9.0]}, "seebeck_mass_in_electron_masses": {"300 K": [5.4, 5.4, 5.4, 4.8], "600 K": [4.6, 4.6, 4.6, 4.4], "900 K": [4.5, 4.5, 4.5, 4.4]}, "highest_power_factor_over_relaxation_time_1e10_W_per_m_K2_s": {"300 K": 12, "600 K": 15, "900 K": 18}, "doping_at_that_power_factor_per_cm3": {"300 K": 5e+20, "600 K": 1e+21, "900 K": 1e+21}, "seebeck_coefficient_at_that_power_factor_microvolt_per_K": {"300 K": 178, "600 K": 189, "900 K": 238}, "gap_of_these_bands_eV": 4.76}, "ground_state": {"method": "r²SCAN", "program": "dft", "energy_above_hull_meV_per_atom": 0, "magnetic_order": "none"}, "notes_on_the_results": {"notes": ["The bands are r²SCAN's, corrected by a fit to HSE06's own levels at 38 k-points. Near the edges the fit misses a point that is left out of it by about 5 meV, on average.", "The bands have a gap of 4.76 eV, against a gap of 3.70 eV in r²SCAN with spin–orbit coupling.", "Within 0.3 eV of their top, the valence bands have maxima at a point near k = (0.36, 0, −0.26) (2 valleys), at a point near k = (0.19, 0.18, 0.31) (4 valleys, 0.14 eV lower), at Γ (one valley, 0.20 eV lower), at the zone-boundary point k = (0.5, 0, −0.5) (one valley, 0.23 eV lower) and further off at other points. Here k is in the reciprocal axes of the conventional cell. Valleys with a barrier of under 15 meV between them count as one. Where two bands cross, the interpolation can make the crossing look like a valley.", "The sums count the calculated bands' states within 1.2 eV of the band edges, with BoltzTraP2's limit on the Fermi function's argument (fd._FD_XMAX) set to 60. For the second set, our script finds the mean squared velocity at each energy in bins of 0.005 meV, on up to eight randomly shifted k-meshes.", "BoltzTraP2 interpolated the bands from 1,916 k-points that symmetry leaves distinct, and misses further points near the edges by about 1 meV. The crystal's lattice planes lie up to 10.1 Å apart, so each k-point near a band edge was put on a line of 16 across the zone, at right angles to those planes. As a check, the sums were repeated with lines of half as many, and with a Fourier series that is smoother from one line to the next, each time with other random shifts. That changes the given tables of Seebeck coefficients and conductivities by 1% or less, with a coefficient's size taken as at least 86 μV/K and at most 500.", "The highest power factor is sought among the dopings of 10¹⁷ to 10²¹ per cm³ that give the coefficient the carriers' own sign, and leave the Fermi level within 0.5 eV of the gap. At 600 and 900 K it is still rising at one of those limits."]}, "run_times": {"this_property": ["r²SCAN+SOC single point with band energies, 5 runs (24 atoms, 36 k-points): from 25 s (bands at 8 k-points) to 77 s (bands at 73 k-points) on 16 vCPUs (Intel Xeon), summing to 3.9 min.", "Gaussian-process model of a hybrid's correction to the bands, 3 runs: 1 to 2 s each on 4 vCPUs (Intel Xeon), summing to 5 s.", "HSE06+SOC single point with band energies, 4 runs (24 atoms, 18 k-points, light settings): from 77 s (bands at 6 k-points) to 2.3 min (bands at 9 k-points) on 32 vCPUs (Intel Xeon), summing to 7.2 min.", "r²SCAN+SOC single point with band energies, 23 runs (24 atoms, 36 k-points): from 46 s to 6.2 min (both of those: bands at 76 k-points) on 16 vCPUs (Intel Xeon), summing to 46 min.", "BoltzTraP2, band interpolation and Boltzmann transport, 3 runs (24 atoms, 22 bands): from 26 s (964 irreducible k-points) to 33 s (1,916 irreducible k-points) on 4 vCPUs (AMD EPYC), summing to 90 s.", "BoltzTraP2, band interpolation and search for valleys (24 atoms, 22 bands, 182 irreducible k-points): 3 s on 4 vCPUs (AMD EPYC).", "Together these used 17 vCPU-hours."]}}